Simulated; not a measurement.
{"material": "amorphous PYO₄ on InGaAs₂", "family": "amorphous insulators on silicon, germanium and other cubic channels", "design": {"channel": "InGaAs2", "host": "P", "guest": "Y", "share": 0.5, "nitrogen": 0}, "what": "one cell of amorphous PYO₄", "formula": "Y17O68P17", "method": "Quenched from the melt with the learned potential PET-MAD, which also gave the vibrations, and relaxed with its cell in r²SCAN (our DFT code). The gap with vibrations is from one snapshot, so its difference from the gap at rest is noisy. A gap is at Γ. It passes over one filled level for every 20 anions, and up to as many empty ones that are spread over fewer than ten atoms. The optical permittivity is from r²SCAN in VASP.", "check_against_measurements": {"summary": "This method failed its check, against internal photoemission from one group on 12 channels and photoemission from seven groups on silicon. Between channels, a change in the insulator's conduction edge over the channel's valence edge was 0.68 eV off (root mean square), where 0.5 was allowed and predicting no change gives 0.70. A change of insulator was 0.69 eV off for electrons, against 0.64, and 0.87 for holes, against 0.92. Without silica, both were about twice as far off as predicting no change. Against internal photoemission, the conduction edges of insulators other than silica lay 0.5 eV too low on silicon, on average, and 0.5 eV too high on germanium. Barriers for holes were 0.7 eV too high on average, and Al₂O₃'s and HfO₂'s on silicon 0.9 to 2.3 eV too high. Nine of the alloy channels weren't compared, SiGe among them. The channel's gap, which the barrier for electrons subtracts, is unchecked, as are the density, the permittivity and the bonds.", "properties": {}}, "caveats": ["By our own rule, a cell is partly crystallised if its cations' strongest Bragg peak is over half a perfect crystal's. Glassy ones have 0.15 to 0.4 of it, and some lie between.", "The hybrid's gaps of these glasses can miss those of real films by about 2 eV either way. Silica's is 9.9 eV against a measured 8.9 (Afanas'ev and Stesmans, 2000)."], "quench_ps": 13.8, "partly_crystallised": false, "density_g_cm3": 3.659, "optical_permittivity_zz": 2.85, "gap_ev": {"r2scan": 5.556, "hse06": 6.695, "dielectric_dependent_pbe0": 8.477, "dielectric_dependent_pbe0_with_vibrations": 7.881}, "cations": {"P": {"anions_around": 4.0, "median_bond_angstrom": 1.538}, "Y": {"anions_around": 6.824, "median_bond_angstrom": 2.345}}, "largest_force_left_ev_angstrom": 0.037, "structure_from_learned_potential": {"lattice_angstrom": [[11.336, 0.0, 0.0], [0.0, 11.336, 0.0], [0.0, 0.0, 11.336]], "sites_fractional": [["O", 0.8732, 0.5945, 0.1464], ["P", 0.7853, 0.1943, 0.752], ["P", 0.0608, 0.4551, 0.6805], ["P", 0.1136, 0.9393, 0.0235], ["O", 0.4816, 0.2752, 0.4122], ["O", 0.6559, 0.5695, 0.1121], ["O", 0.2096, 0.4137, 0.08], ["P", 0.7697, 0.158, 0.2989], ["P", 0.2511, 0.0194, 0.409], ["Y", 0.5176, 0.8479, 0.3538], ["O", 0.7784, 0.7122, 0.9858], ["O", 0.715, 0.1094, 0.8269], ["P", 0.3138, 0.1662, 0.6406], ["Y", 0.0741, 0.5413, 0.1083], ["O", 0.431, 0.3917, 0.0516], ["O", 0.4238, 0.9092, 0.7276], ["O", 0.8346, 0.675, 0.3731], ["O", 0.542, 0.1733, 0.1243], ["Y", 0.7503, 0.5124, 0.7508], ["O", 0.6693, 0.1018, 0.3665], ["Y", 0.6902, 0.1227, 0.0232], ["P", 0.8121, 0.793, 0.3098], ["O", 0.7514, 0.3215, 0.7779], ["O", 0.6026, 0.5855, 0.8492], ["O", 0.1614, 0.3644, 0.4017], ["O", 0.7593, 0.177, 0.6144], ["O", 0.323, 0.5733, 0.8896], ["O", 0.9497, 0.5097, 0.721], ["O", 0.2363, 0.1241, 0.7432], ["P", 0.5018, 0.8956, 0.0263], ["O", 0.2252, 0.622, 0.1988], ["O", 0.2114, 0.894, 0.432], ["Y", 0.486, 0.5704, 0.9904], ["O", 0.7974, 0.0868, 0.1859], ["O", 0.62, 0.9388, 0.9736], ["O", 0.5989, 0.6845, 0.4427], ["O", 0.5277, 0.9618, 0.5277], ["P", 0.3112, 0.3288, 0.0789], ["O", 0.4064, 0.7159, 0.2753], ["O", 0.6409, 0.4816, 0.3614], ["O", 0.9439, 0.3789, 0.4562], ["O", 0.1587, 0.0941, 0.3489], ["Y", 0.8325, 0.4728, 0.3057], ["O", 0.2818, 0.2267, 0.9929], ["O", 0.8768, 0.908, 0.6624], ["O", 0.1223, 0.0285, 0.9173], ["P", 0.3232, 0.6118, 0.2895], ["O", 0.0118, 0.0177, 0.5295], ["O", 0.7167, 0.544, 0.5581], ["P", 0.0603, 0.4444, 0.4271], ["O", 0.0638, 0.3222, 0.673], ["O", 0.4989, 0.5048, 0.5343], ["Y", 0.3492, 0.4042, 0.4601], ["O", 0.3679, 0.015, 0.3378], ["O", 0.402, 0.7885, 0.5435], ["O", 0.3941, 0.4941, 0.2805], ["O", 0.2706, 0.6053, 0.4176], ["O", 0.2164, 0.7049, 0.7483], ["O", 0.334, 0.2696, 0.2007], ["P", 0.9975, 0.9053, 0.6045], ["O", 0.4954, 0.7657, 0.9883], ["O", 0.0003, 0.7879, 0.5313], ["O", 0.2838, 0.0748, 0.5352], ["O", 0.9876, 0.9244, 0.0628], ["O", 0.6012, 0.8052, 0.6563], ["Y", 0.2515, 0.9171, 0.8148], ["Y", 0.0004, 0.0356, 0.2287], ["Y", 0.5329, 0.3338, 0.2377], ["Y", 0.7824, 0.7521, 0.5629], ["O", 0.5006, 0.9167, 0.1607], ["O", 0.4441, 0.1547, 0.6659], ["P", 0.6074, 0.5538, 0.4731], ["Y", 0.6621, 0.7749, 0.8444], ["O", 0.7254, 0.8648, 0.3849], ["P", 0.9342, 0.3026, 0.0566], ["O", 0.1732, 0.4892, 0.7544], ["P", 0.76, 0.655, 0.1025], ["O", 0.7362, 0.2886, 0.2743], ["O", 0.8044, 0.2821, 0.0293], ["P", 0.4854, 0.8658, 0.6173], ["O", 0.8888, 0.1536, 0.3657], ["O", 0.9512, 0.3787, 0.1692], ["Y", 0.1025, 0.2142, 0.8767], ["O", 0.0299, 0.5346, 0.3339], ["O", 0.7341, 0.7607, 0.1951], ["O", 0.921, 0.8616, 0.2802], ["O", 0.9975, 0.3689, 0.9549], ["O", 0.397, 0.9675, 0.9777], ["O", 0.9206, 0.1727, 0.7591], ["Y", 0.5768, 0.1529, 0.5262], ["O", 0.0934, 0.5129, 0.5525], ["O", 0.1805, 0.8332, 0.9771], ["O", 0.1064, 0.6105, 0.927], ["Y", 0.1992, 0.741, 0.5439], ["Y", 0.9522, 0.193, 0.5529], ["P", 0.2047, 0.604, 0.8386], ["O", 0.0033, 0.1848, 0.0681], ["O", 0.7911, 0.6939, 0.7377], ["O", 0.2843, 0.2896, 0.6018], ["O", 0.1116, 0.8965, 0.6797], ["O", 0.1784, 0.9978, 0.1304], ["Y", 0.3649, 0.081, 0.1448]]}, "structure_after_r2scan": {"lattice_angstrom": [[10.455, -0.142, -0.296], [-0.142, 11.776, 0.024], [-0.296, 0.024, 11.532]], "sites_fractional": [["O", 0.9229, 0.6295, 0.1779], ["P", 0.7772, 0.1977, 0.7428], ["P", 0.0923, 0.4487, 0.6905], ["P", 0.1035, 0.9606, 0.0388], ["O", 0.4736, 0.2255, 0.3532], ["O", 0.6971, 0.57, 0.1347], ["O", 0.1696, 0.3843, 0.018], ["P", 0.8038, 0.1734, 0.3011], ["P", 0.2686, 0.9936, 0.4148], ["Y", 0.482, 0.7876, 0.3499], ["O", 0.8136, 0.7174, 0.0043], ["O", 0.6971, 0.1266, 0.8226], ["P", 0.2815, 0.1442, 0.6134], ["Y", 0.0635, 0.5463, 0.0578], ["O", 0.4187, 0.4133, 0.0434], ["O", 0.4082, 0.8853, 0.7405], ["O", 0.8223, 0.6763, 0.3845], ["O", 0.5557, 0.1676, 0.1246], ["Y", 0.7711, 0.512, 0.7815], ["O", 0.709, 0.0987, 0.3632], ["Y", 0.7118, 0.1333, 0.0181], ["P", 0.7967, 0.792, 0.3279], ["O", 0.7654, 0.3237, 0.765], ["O", 0.6224, 0.5949, 0.8766], ["O", 0.1643, 0.3939, 0.3674], ["O", 0.7459, 0.1784, 0.6086], ["O", 0.3338, 0.6338, 0.8878], ["O", 0.9745, 0.5149, 0.6886], ["O", 0.2444, 0.1178, 0.7349], ["P", 0.5167, 0.9021, 0.0435], ["O", 0.2271, 0.5717, 0.1742], ["O", 0.1875, 0.8857, 0.3987], ["Y", 0.4936, 0.5925, 0.0094], ["O", 0.8351, 0.1166, 0.1861], ["O", 0.6462, 0.9513, 0.0051], ["O", 0.5705, 0.6482, 0.4566], ["O", 0.5433, 0.9588, 0.58], ["P", 0.3027, 0.3271, 0.0359], ["O", 0.4482, 0.6527, 0.2066], ["O", 0.6524, 0.4666, 0.378], ["O", 0.9553, 0.3857, 0.4657], ["O", 0.2096, 0.0929, 0.3497], ["Y", 0.8427, 0.4903, 0.3104], ["O", 0.3019, 0.2469, 0.933], ["O", 0.8385, 0.9044, 0.6578], ["O", 0.1185, 0.0556, 0.9448], ["P", 0.3409, 0.5792, 0.2614], ["O", 0.0003, 0.0151, 0.545], ["O", 0.7089, 0.5335, 0.5835], ["P", 0.0796, 0.4526, 0.4467], ["O", 0.076, 0.3227, 0.7099], ["O", 0.487, 0.4535, 0.5278], ["Y", 0.3502, 0.3347, 0.4407], ["O", 0.405, 0.9801, 0.372], ["O", 0.3878, 0.7986, 0.5384], ["O", 0.3953, 0.4622, 0.2922], ["O", 0.3076, 0.6492, 0.3693], ["O", 0.2039, 0.6892, 0.7048], ["O", 0.3162, 0.2612, 0.1517], ["P", 0.9775, 0.9106, 0.6245], ["O", 0.5155, 0.7807, 0.9947], ["O", 0.994, 0.7978, 0.554], ["O", 0.2804, 0.0218, 0.5498], ["O", 0.9694, 0.9547, 0.0825], ["O", 0.5873, 0.7749, 0.6725], ["Y", 0.2499, 0.9419, 0.8358], ["Y", 0.0155, 0.0169, 0.2663], ["Y", 0.5483, 0.331, 0.2085], ["Y", 0.7693, 0.7323, 0.5784], ["O", 0.5019, 0.9041, 0.1767], ["O", 0.414, 0.1972, 0.5948], ["P", 0.6004, 0.5241, 0.4869], ["Y", 0.6858, 0.7738, 0.8562], ["O", 0.6883, 0.8444, 0.3914], ["P", 0.8608, 0.3611, 0.0373], ["O", 0.2036, 0.4888, 0.7773], ["P", 0.7947, 0.6678, 0.1209], ["O", 0.7567, 0.2949, 0.2877], ["O", 0.7181, 0.3358, 0.0499], ["P", 0.479, 0.8552, 0.6339], ["O", 0.9357, 0.1693, 0.3695], ["O", 0.9308, 0.4044, 0.1512], ["Y", 0.0896, 0.2277, 0.8829], ["O", 0.0471, 0.5734, 0.4122], ["O", 0.7422, 0.7683, 0.1985], ["O", 0.9124, 0.8688, 0.322], ["O", 0.8914, 0.4576, 0.9498], ["O", 0.4056, 0.9748, 0.994], ["O", 0.9208, 0.1625, 0.7542], ["Y", 0.5764, 0.1161, 0.4956], ["O", 0.1626, 0.465, 0.5694], ["O", 0.155, 0.8557, 0.9846], ["O", 0.0955, 0.6318, 0.8928], ["Y", 0.179, 0.7224, 0.5115], ["Y", 0.9688, 0.1949, 0.5624], ["P", 0.2091, 0.6235, 0.8181], ["O", 0.917, 0.2492, 0.9938], ["O", 0.8115, 0.6877, 0.7521], ["O", 0.1881, 0.2191, 0.544], ["O", 0.0795, 0.9134, 0.7238], ["O", 0.1876, 0.0007, 0.1481], ["Y", 0.3891, 0.0818, 0.1875]]}, "run_times": ["r²SCAN and HSE06 on the channel's crystal in our DFT code (8 atoms): 279 s on 16 vCPUs (AMD EPYC).", "melt, quench and vibrations of the glass with PET-MAD, 6 runs (102 atoms): 1,425 to 1,885 s each on 4 vCPUs (Intel Xeon).", "r²SCAN relaxation of the glass in our DFT code, 6 runs (102 atoms): 264 to 601 s each on 16 vCPUs (AMD EPYC, Intel Xeon).", "levels of the glass in our DFT code, once with HSE06 and twice with dielectric-dependent PBE0, 6 runs (102 atoms): 169 to 308 s each on 16 vCPUs (AMD EPYC).", "melt and quench of the insulator on the channel with PET-MAD, 10 runs (244 atoms): 565 to 1,454 s each on 16 vCPUs (AMD EPYC, Intel Xeon).", "r²SCAN relaxation of the stack in our DFT code, 10 runs (244 atoms): 265 to 715 s each on 16 vCPUs (AMD EPYC, Intel Xeon)."]}